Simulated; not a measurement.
{"formula": "Li2ZrSe2S", "space_group": "Immm", "property": "refractive index and optical absorption", "method": {"name": "r²SCAN by independent particles, moved to HSE06's gap, without excitons, local fields, phonons or spin–orbit coupling", "program": "dft", "known_error": "In our tests on 54 crystals with direct gaps over 1.2 eV, it missed the refractive index measured below the gap by 3% on average, while Abbe numbers were about a quarter too high, and absorption near the edge was often only half the measured."}, "notes": ["The onsets share the error of HSE06's gap. In our tests on 150 semiconductors to which it gave 1 to 4 eV, HSE06 missed the measured gap by 0.3 eV on average, and was up to about 1 eV too narrow in ionic ones."], "caution": "Some of these results are doubtful; see the notes after them.", "values": {"refractive_index_at_long_wavelengths": 2.84, "electronic_permittivity": 8.04, "refractive_index_at_589_nm": 3.41, "refractive_index_at_589_nm_by_polarisation": {"along a": 3.88, "along b": 3.33, "along c": 3.11}, "birefringence_at_long_wavelengths": 0.404, "birefringence_at_589_nm": 0.771, "abbe_number": null, "onset_of_direct_absorption_at_1_per_μm_eV": 1.75, "onset_above_band_gap_eV": 0.43, "onset_of_direct_absorption_at_10_per_μm_eV": 1.99, "direct_absorption_at_589_nm_per_μm": 13, "efficiency_of_an_ideal_solar_cell_0.5_μm_thick_by_direct_absorption_percent": 19.5}, "structure": {"cell": {"a": 3.821, "b": 5.208, "c": 11.884}, "sites": [["Li", "4i", 0, 0, 0.3552], ["Zr", "2a", 0, 0, 0], ["Se", "4j", 0.5, 0, 0.159], ["S", "2d", 0.5, 0, 0.5]], "relaxed_in": "r²SCAN", "starting_structure": "a calculated one, made by putting other elements into a structure from the Materials Project or the Crystallography Open Database and relaxing it with the learned potential PET-OMat"}, "ground_state": {"method": "r²SCAN", "program": "dft", "energy_above_hull_meV_per_atom": 27, "magnetic_order": "none"}, "notes_on_the_results": {"notes": ["Every transition is moved up by 0.40 eV, which makes the least direct gap 1.75 eV, as in HSE06. The band gap in HSE06 is 1.32 eV, and without phonons nothing is absorbed between the two.", "The transition across r²SCAN's least direct gap, at Γ, is allowed: its Kane energy 2|p|²/m is 1.49 eV, as a mean over polarisations (4.5 along a, 0.00 along b and 0.00 along c).", "Some polarisation reaches 1 per μm at 1.75 eV, and at 2.09 eV all of them do, a spread of 0.34 eV. By axis, it is first reached at 1.75 eV along a, 2.09 eV along b and 1.93 eV along c.", "Up to 9 eV, the mean ε₂, smoothed by 0.1 eV, has 5 peaks, of which the lowest in energy and the most prominent are 5.2 at 2.2 eV, 9.5 at 3.6 eV, 7.8 at 5.3 eV and 6.5 at 8.0 eV.", "Light of 589 nm lies above the direct gap, so the index there is the real part of a complex one, which we haven't tested and which can change fast with the wavelength. The mean index doesn't rise from 656 nm to 486, where it is 3.41 and 3.12, so it has no Abbe number.", "Sunlight (AM1.5G) offers 35.4 mA/cm² above the band gap of 1.32 eV, of which a film 500 nm thick on a mirror, with no reflection at its front, absorbs 21.0 by direct transitions. With only the radiative loss of a perfect absorber with that gap, a film's efficiency would be 19.5%. With so indirect a gap a real film also absorbs with a phonon's help, as silicon does, and could be far more efficient.", "Spin–orbit coupling, which is left out, narrows the band gap by 0.08 eV, and may move the onsets by as much.", "The remaining notes are on the crystal's structure and ground state.", "The crystal's relaxation began in space group C2/m with 6 atoms in the primitive cell, and ended within 0.03 Å of the higher symmetry of space group Immm.", "At its size, the gap in r²SCAN is typically 20 to 40% too narrow, by our tests, and can be under half the real one."]}, "run_times": {"this_property": ["HSE06 single point with band energies (6 atoms, 135 k-points, bands at 8 k-points): 10 s on 16 vCPUs (Intel Xeon).", "r²SCAN single point with independent-particle optics (6 atoms, 243 k-points, 57 bands, k·p interpolation between the k-points): 56 s on 4 vCPUs (Intel Xeon).", "r²SCAN single point with independent-particle optics (6 atoms, 243 k-points, 1 k-point for the optics, 15 empty bands): 23 s on 4 vCPUs (Intel Xeon).", "Together these used 7.9 vCPU-minutes."]}}